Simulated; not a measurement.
{"formula": "Li2CeN2", "space_group": "P-3m1", "property": "Seebeck coefficient against doping and temperature", "of": {"carriers": "electrons"}, "method": {"name": "Boltzmann equation at a constant relaxation time, on r²SCAN's bands with spin–orbit coupling", "program": "The DFT code and BoltzTraP2 26.3.1", "known_error": "In our only tests with gaps over 1 eV in r²SCAN, on three oxides and TiCoSb, whose gaps reach 2.2 eV, it fell short of all 14 measured coefficients, typically by a third."}, "notes": ["BoltzTraP2 interpolated the bands from 128 k-points that symmetry leaves distinct, and misses further points near the edges by about 1 meV.", "Each mass is that of one parabolic band with as many electrons and the same conductivity or Seebeck coefficient. Those are of the electrons alone, and count the undoped crystal's own among them.", "The values without an axis are for grains of all orientations side by side.", "While one sign of carrier conducts, the coefficient depends on how the relaxation time changes with energy, and not on its length. The second set of values has scattering in proportion to the density of states, which in doped crystals missed measurements by more, nearly always falling short, and sometimes had the wrong sign.", "Doping only moves the Fermi level in the static crystal's bands, which is crude at 10²¹ per cm³. Phonon drag and polarons are left out, and whether the crystal can be so doped or so heated isn't calculated.", "The remaining notes are on the crystal's structure and ground state.", "The gap in r²SCAN is typically 20 to 30% too narrow, by our tests."], "caution": "Some of these results are doubtful; see the notes after them.", "values": {"net_doping_per_cm3": [1e+18, 1e+19, 1e+20, 1e+21], "seebeck_coefficient_microvolt_per_K": {"300 K": [-823, -624, -426, -228], "600 K": [-867, -669, -470, -271], "900 K": [-23, -681, -500, -301]}, "seebeck_coefficient_with_scattering_by_density_of_states_microvolt_per_K": {"300 K": [-795, -597, -398, -202], "600 K": [-846, -647, -449, -250], "900 K": [738, -510, -478, -280]}, "seebeck_coefficient_by_axis_microvolt_per_K": {"a": {"300 K": [-844, -645, -447, -248], "600 K": [-880, -682, -483, -283], "900 K": [-70, -694, -512, -313]}, "c": {"300 K": [-794, -596, -397, -198], "600 K": [-842, -643, -444, -245], "900 K": [73, -651, -472, -273]}}, "conductivity_over_relaxation_time_1e18_per_ohm_m_s": {"300 K": [0.002, 0.02, 0.2, 2.0], "600 K": [0.0015, 0.015, 0.15, 1.5], "900 K": [0.002, 0.011, 0.11, 1.0]}, "conductivity_over_relaxation_time_by_axis_1e18_per_ohm_m_s": {"a": {"300 K": [0.0018, 0.018, 0.18, 1.8], "600 K": [0.0015, 0.015, 0.15, 1.5], "900 K": [0.0021, 0.011, 0.11, 1.1]}, "c": {"300 K": [0.0026, 0.026, 0.26, 2.4], "600 K": [0.0015, 0.015, 0.15, 1.4], "900 K": [0.002, 0.0097, 0.095, 0.91]}}, "undoped_seebeck_coefficient_microvolt_per_K": {"900 K": 785}, "undoped_seebeck_coefficient_with_scattering_by_density_of_states_microvolt_per_K": {"900 K": 776}, "undoped_seebeck_coefficient_by_axis_microvolt_per_K": {"a": {"900 K": 775}, "c": {"900 K": 804}}, "undoped_conductivity_over_relaxation_time_1e18_per_ohm_m_s": {"900 K": 0.0043}, "undoped_conductivity_over_relaxation_time_by_axis_1e18_per_ohm_m_s": {"a": {"900 K": 0.0041}, "c": {"900 K": 0.0045}}, "undoped_carriers_of_each_sign_per_cm3": {"900 K": 2.4e+17}, "fermi_level_above_the_conduction_band_bottom_eV": {"300 K": [-0.19, -0.13, -0.07, -0.01], "600 K": [-0.43, -0.31, -0.19, -0.07], "900 K": [-0.69, -0.52, -0.34, -0.15]}, "conductivity_mass_in_electron_masses": {"300 K": [14, 14, 14, 14], "600 K": [19, 19, 19, 19], "900 K": [27, 27, 27, 28]}, "seebeck_mass_in_electron_masses": {"300 K": [13, 13, 13, 12], "600 K": [9.0, 9.0, 9.0, 8.7], "900 K": [7.5, 7.6, 7.6, 7.4]}, "highest_power_factor_over_relaxation_time_1e10_W_per_m_K2_s": {"300 K": 10, "600 K": 11, "900 K": 9.3}, "doping_at_that_power_factor_per_cm3": {"300 K": 1e+21, "600 K": 1e+21, "900 K": 1e+21}, "seebeck_coefficient_at_that_power_factor_microvolt_per_K": {"300 K": -228, "600 K": -271, "900 K": -301}, "gap_of_these_bands_eV": 1.4}, "structure": {"cell": {"a": 3.575, "c": 5.44}, "sites": [["Li", "2d", "1/3", "2/3", 0.396], ["Ce", "1a", 0, 0, 0], ["N", "2d", "1/3", "2/3", 0.7726]], "relaxed_in": "r²SCAN", "starting_structure": "a calculated one from the Materials Project"}, "ground_state": {"method": "r²SCAN", "program": "dft", "energy_above_hull_meV_per_atom": 0, "magnetic_order": "none"}, "notes_on_the_results": {"notes": ["The undoped crystal's own electrons and holes change the coefficient by 10 μV/K or more up to 10¹⁹ per cm³ at 900 K, and the second set's often at heavier doping and lower temperature too. Those values hang on the gap, and on giving electrons and holes the same relaxation time. r²SCAN usually makes a gap too narrow. HSE06 gives these bands a gap of 2.68 eV.", "The electrons are so heavy that they may hop rather than move in bands, which the calculation assumes.", "The bands have a gap of 1.40 eV, against a gap of 1.44 eV without spin–orbit coupling. r²SCAN puts empty f bands too low and filled ones too high, so these results would be unreliable if the narrow f bands of Ce lay near a band edge, which this calculation doesn't tell.", "Within 0.3 eV of their bottom, the conduction bands have minima at A (one valley) and at L (3 valleys, 0.26 eV higher). Valleys with a barrier of under 15 meV between them count as one.", "The electrons are so heavy that their band is probably the f band of Ce, so these values are unreliable.", "The undoped values hang on the gap, and the coefficient above all on the assumption that electrons and holes have the same relaxation time. At 300 and 600 K the gap is too wide for the sums to give them.", "The highest power factor is sought among the dopings of 10¹⁷ to 10²¹ per cm³ that give the coefficient the carriers' own sign, and leave the Fermi level within 0.5 eV of the gap. At 300, 600 and 900 K it is still rising at one of those limits."]}, "run_times": {"this_property": ["r²SCAN+SOC single point with band energies, 2 runs (5 atoms, 240 k-points): 12 s (bands at 82 k-points) and 12 s (bands at 86 k-points) on 4 vCPUs (AMD EPYC).", "BoltzTraP2, band interpolation and Boltzmann transport (5 atoms, 10 bands, 128 irreducible k-points): 10 s on 4 vCPUs (AMD EPYC).", "BoltzTraP2, band interpolation and search for valleys (5 atoms, 10 bands, 128 irreducible k-points): 3 s on 4 vCPUs (AMD EPYC).", "Together these used 2.5 vCPU-minutes."]}}